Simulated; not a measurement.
{"defect": "a vacancy of O", "passivant": "2 F", "place": "1.7 Å into the amorphous SiO₂ from interface 1, amorphous InGaZnO₄ under amorphous SiO₂", "stack": "amorphous SiO₂ on amorphous InGaZnO₄ (model 2)", "series": ["the passivants of one O vacancy (at O204, a vacancy of O) in a stack of amorphous SiO₂ on amorphous InGaZnO₄ (model 2), by the passivant", "2 F at the O vacancy of amorphous SiO₂ in a stack of amorphous SiO₂ on amorphous InGaZnO₄ (model 2), by its depth at interface 1, amorphous InGaZnO₄ under amorphous SiO₂"], "model": "The clean cell has 245 atoms and is 11.0 × 11.0 Å in the plane. It repeats 14 Å of amorphous InGaZnO₄ and 13 Å of amorphous SiO₂, with no vacuum. The periodic stack has 14 Å of amorphous InGaZnO₄ and 13 Å of amorphous SiO₂, with two abrupt interfaces and no hydrogen. Both glasses were melted and quenched together, with walls to keep their cations from mixing, on the learned potential NEP89, and then annealed on the learned potential PET-MAD, while a restraint kept the layers from polarising along the normal. This one was chosen from 8 that r²SCAN relaxed, by their energies, gaps, built-in fields and odd coordinations. r²SCAN aged it by keeping whichever of 280 local disturbances lowered it, and relaxed its atoms and its period at a fixed area. It is one model of many possible local structures.", "method": "Plane-wave PAW DFT in our DFT code, with waves that fade out about a cutoff of 510 eV and end at 561, the one k-point (¼, ¼, ¼) and 0.01 eV of Gaussian smearing. The meta-GGA r²SCAN and the screened hybrid HSE06 each relaxed all the atoms, at a fixed lattice. The learned potential PET-MAD, which knows no charge, relaxed 48 starts of the bare defect and 54 with the passivant, and proposed their forms. Rough neutral single points, and then the relaxed states' orbitals, suggested which charges could be stable with the Fermi level between about -1.3 and 4.2 eV on HSE06's scale below. No charge past ±4 was tried, nor past ±2 in a cell that differs from the clean one only by an O atom or an added H. r²SCAN relaxed the likeliest forms, and any that were built by rule, with the charge +2, +1, 0, −1 or −2 when bare and 0 with the passivant. In each charge that the bare defect or the passivated one held, it also relaxed any new form among the lowest two that another learned potential found from those forms and 32 or more distortions. For the bare and the passivated defect that search had two rounds, whose starts and forms are counted together, repeats included. The second had more and other distortions, and handed up to twice as many forms to r²SCAN. In the end, in the model of the images, one Gaussian and its dipole were replaced, unless that gave a lower energy, by three Gaussian charges of either sign, at the defect's centre and 4 Å above and below it, which add up to its own and are fitted to the far atoms' potential. The forms were then ranked again. HSE06 relaxed the lowest of them, and further starts. Each charge's lowest state was then solved again with a free spin and a search for lower electronic states. A charge counts only if it stays at the defect, and its periodic images are removed by this study's own solution of Komsa and Pasquarello's model for layered dielectrics. The single points are only of the charges that HSE06 holds. So small a cell can't show a shallow level. A layer's band edges are calculated apart, in the same functional on a k-mesh, and lined up by the potential at its inner atoms. They are the bulk material's, and lack a thin layer's confinement, though a monolayer's are those of the lone sheet. A crystal's have r²SCAN's shift from spin–orbit coupling, which nothing else has, and a glass's lie in the tails of its bands. No energy has vibrations or temperature.", "known_errors": "Against 10 measured activation energies of H₂'s reaction with dangling bonds and of the H's loss, with zero-point terms, HSE06 was 0.35 eV off on average (16% of their size). That missed our marks, but beat predicting no change between like cases. The others' mean misses were: HISS 0.36 eV (17%), r²SCAN 0.39 eV (18%). At the Si and Ge of a channel, its barriers counted from H₂ in the gas were on average 0.33 eV too low (21%), and its energies to free an H atom 0.48 eV too high (18%). Some of the measured barriers count from H₂ dissolved in the oxide, which could move that first error by 0.1 eV (6%) either way. Those are all in Si, SiGe, SiC or SiO₂, and no other material's, passivant's or step's energy was checked. r²SCAN's anharmonic X–H stretches were on average 2.6% from 12 measured ones, some of them on free surfaces. That failed our check, as it did no better between like cases than predicting no change. Against 10 measured levels of dangling bonds at Si and SiC under SiO₂, HSE06 was 0.58 eV off on average (28% of the gap). That failed our check, as it did no better between like cases than predicting no change. On Si its +1/0 levels were on average 0.31 eV too low (28%), and its 0/−1 levels 0.13 eV too high (12%). On SiC those of a C adatom over a second-layer C, which may not be the measured centre, were 2.01 eV too high (62%). Against 46 measured levels of main-group defects in bulk crystals, placed in the middle of such stacks' channels, HSE06 gave a value for 43, and was 0.13 eV off on average (7% of the gap). That missed our marks, but beat predicting no change between like cases. Against 24 measured levels of transition metals placed likewise, HSE06 was 0.18 eV off on average (13% of the gap). That passed our check. Against 9 measured levels in insulators, which are less surely assigned, HSE06 gave a value for 7, and was 0.54 eV off on average (8% of the insulator's calculated gap), mostly too low. That missed our marks, but beat predicting no change between like cases. Against 36 measured valence offsets at insulators, HSE06 was 0.73 eV off on average (36% of their size), mostly too low. That missed our marks, but beat predicting no change between like cases. HSE06's isotropic hyperfine couplings were a median of 22% from 9 measured ones. That missed our marks, but beat predicting no change between like cases. This stack's HSE06 barrier for holes from amorphous InGaZnO₄ into amorphous SiO₂, as a mean over its interfaces, is 0.48 eV (30%) under one laboratory's measurement. A 4×4 k-mesh moved r²SCAN's formation energies of seven defects by up to 0.03 eV (about 1%) in a stack on Si that is 12 Å wide, and a Si vacancy's by 0.18 eV (about 5%) in one of 11 Å. The search for forms had one round unless the method says two, and it can miss a lower one, above all in a glass. After one round, a harder search put some charge over 0.1 eV lower in r²SCAN in 18 of 70 random defects, by 0.55 eV on average (19% of those formation energies) and up to 1.3. After two, a third round did so in 8 of 50 others, by 0.47 eV on average (23% of those formation energies) and up to 1.0. A state with fewer than two unpaired electrons had our DFT code's light search for lower electronic states, and its standard one lowered none of 180 such states. In 139 defects, VASP's r²SCAN levels on the same structures differed by 0.02 eV on average (0.8% of the first layer's HSE06 gap). In 73 cases drawn at random, a wider search from another seed found a passivated form over 0.1 eV lower in r²SCAN for 21, by up to 3.44 eV (74% of its binding energy). In 69 cases, VASP's r²SCAN binding energy on the same structures differed by 0.03 eV on average (0.5%).", "notes": ["The lone interstitial: In HSE06's charge 0 it brings the new bond Si155–F246. In HSE06's charge −1 it brings the new bond Si150–F246.", "Bare: In r²SCAN charge +1 lies 0.48 eV lower, by its relaxation alone, once the defect has moved to a site nearby, which isn't counted here.", "Bare: In HSE06 charge +2 lies 0.31 eV lower, by its relaxation alone, once the defect has moved to a site nearby, which isn't counted here.", "Bare: In HSE06 these atoms have left their sites in the clean stack, by up to 1.8 Å: in charge +2 and +1, O234. The energies and levels of such a charge include that rearrangement.", "Bare: In charge +2 the atoms ended in different forms in HSE06 and r²SCAN, so part of their difference is one of structure.", "Bare: In HSE06's charge +1 the stack has rebonded well beyond the defect, and an atom over 5 Å away has moved by over 1 Å. Its energy and levels include that rearrangement.", "Bare: The defect may have further levels in its own layer's wider gap, since a charge whose orbital lies in the bands of amorphous InGaZnO₄ can't be kept on it here.", "With the passivant: No other charge was run, as no form had an orbital at the defect that could take one in that range. This cell can't show a shallow level.", "With the passivant: The defect may have further levels in its own layer's wider gap, since a charge whose orbital lies in the bands of amorphous InGaZnO₄ can't be kept on it here.", "Bare: In HSE06's charge +2 and +1 the atoms that have moved or rebonded reach nearly or right across the cell, so that form may need its own periodic images. "], "conventions": "Edges, levels and orbitals count from each functional's own valence edge of amorphous InGaZnO₄, where that layer comes nearest to the bare defect, though a lone interstitial inside that layer counts from the edge at its own place. A built-in field makes that edge vary with depth, which moves any energy that changes the charge. A binding energy is what it takes to remove the passivant, and a reaction energy is negative where passivation gives energy off. An energy at an edge or at mid-gap has the Fermi level there in amorphous InGaZnO₄, and each defect in its lowest held charge. Atoms keep their numbers in the clean stack, added ones follow those, and z runs across the layers. Each near atom is at its periodic image nearest the defect, so a bond may cross the cell's edge. An IAO charge is an atom's charge in our DFT code's intrinsic atomic orbitals.", "band_edges_eV": {"HSE06": {"amorphous InGaZnO₄": {"valence": 0.0, "conduction": 2.62}, "amorphous SiO₂": {"valence": -1.38, "conduction": 6.1}}, "HISS": {"amorphous InGaZnO₄": {"valence": 0.0, "conduction": 3.55}, "amorphous SiO₂": {"valence": -1.53, "conduction": 7.01}}, "TASK": {"amorphous InGaZnO₄": {"valence": 0.0, "conduction": 2.47}, "amorphous SiO₂": {"valence": -1.6, "conduction": 6.9}}, "r²SCAN": {"amorphous InGaZnO₄": {"valence": 0.0, "conduction": 1.51}, "amorphous SiO₂": {"valence": -1.35, "conduction": 5.01}}}, "binding_energy_eV": {"against 2 free F atoms": {"with both in charge 0": {"HSE06": 11.52, "HISS": 12.05, "r²SCAN": 12.02}, "at the valence edge": {"HSE06": 7.34, "HISS": 6.55, "r²SCAN": 9.25}, "at mid-gap": {"HSE06": 9.96, "HISS": 10.11, "r²SCAN": 10.76}, "at the conduction edge": {"HSE06": 11.52, "HISS": 12.05, "r²SCAN": 12.02}}, "against 2 separate atoms of interstitial F, as found at one place 5.4 Å into the amorphous SiO₂": {"at the valence edge, where HSE06 gives that the charge 0": {"HSE06": 4.67, "r²SCAN": 5.96}, "at mid-gap, where HSE06 gives that the charge 0": {"HSE06": 7.29, "r²SCAN": 7.47}, "at the conduction edge, where HSE06 gives that the charge −1": {"HSE06": 7.53, "r²SCAN": 8.03}}}, "reaction_energy_at_mid-gap_eV": {"exchanging atoms with F₂ molecules": {"HSE06": -8.41, "HISS": -8.81, "r²SCAN": -9.05}, "from 2 HF, giving off H₂": {"HSE06": -2.6, "HISS": -2.73, "r²SCAN": -3.42}}, "effect on the gap of amorphous InGaZnO₄": {"bare, it has a deep level in the gap; with the passivant, it is neutral across the gap": ["HSE06", "HISS", "r²SCAN"]}, "lowest_held_charges_as_the_Fermi_level_rises_through_that_gap": {"bare": {"HSE06": ["+2", "0"], "HISS": ["+2", "0"], "TASK": ["+2", "0"], "r²SCAN": ["+2", "0"]}, "passivated": {"HSE06": ["0"], "HISS": ["0"], "r²SCAN": ["0"]}}, "charge_transition_levels_eV": {"bare": {"+2/+1, which are never the lowest together in HSE06": {"HSE06": 2.44, "HISS": 2.97, "TASK": 1.73, "r²SCAN": 1.78}, "+2/0": {"HSE06": 2.09, "HISS": 2.75, "TASK": 1.18, "r²SCAN": 1.38}, "+1/0, which are never the lowest together in HSE06": {"HSE06": 1.74, "HISS": 2.52, "TASK": 0.62, "r²SCAN": 0.98}}, "passivated": "No deep level was found."}, "agreement_of_the_functionals": {"spread_of_the_binding_energy_at_mid-gap": "0.80 eV, or 8% of HSE06's binding energy", "all_give_the_reaction_with_the_elements_one_sign": true, "all_give_one_effect_on_the_gap": true}, "bare_at_mid-gap_in_HSE06": [{"charge": "+2", "net_spin_moment_mu_B": 0, "atoms": [{"atom": "Si164", "bonds_angstrom": {"O237": 1.542, "O95": 1.546, "O210": 1.552}, "bond_angles_degrees": [119.5, 120.1, 120.4], "iao_charge": 1.94, "iao_charge_in_the_clean_stack": 1.85}, {"atom": "Si157", "bonds_angstrom": {"O186": 1.616, "O233": 1.623, "O177": 1.635, "O234": 1.646}, "bond_angles_degrees": [99.3, 104.4, 106.7, 110.0, 114.0, 122.4], "iao_charge": 1.69, "iao_charge_in_the_clean_stack": 1.75}, {"atom": "Ga5", "bonds_angstrom": {"O96": 1.776, "O86": 1.851, "O75": 1.865, "O71": 1.986}, "bond_angles_degrees": [91.7, 100.5, 101.1, 110.4, 111.4, 132.9], "iao_charge": 1.07, "iao_charge_in_the_clean_stack": 1.06}, {"atom": "O234", "bonds_angstrom": {"Si157": 1.646, "Zn44": 1.974, "In29": 2.025}, "bond_angles_degrees": [92.0, 123.3, 139.1], "iao_charge": -1.0, "iao_charge_in_the_clean_stack": -0.92}, {"atom": "In29", "bonds_angstrom": {"O90": 2.012, "O234": 2.025, "O82": 2.076, "O181": 2.077, "O75": 2.454}, "iao_charge": 1.27, "iao_charge_in_the_clean_stack": 1.25}, {"atom": "O224", "bonds_angstrom": {"Si154": 1.636, "Zn44": 1.887, "In32": 2.399}, "bond_angles_degrees": [100.7, 121.7, 133.2], "iao_charge": -1.02, "iao_charge_in_the_clean_stack": -1.04}, {"atom": "In32", "bonds_angstrom": {"O82": 2.044, "O126": 2.057, "O222": 2.181, "O105": 2.252, "O224": 2.399}, "iao_charge": 1.22, "iao_charge_in_the_clean_stack": 1.21}, {"atom": "In34", "bonds_angstrom": {"O98": 1.989, "O78": 2.136, "O183": 2.136, "O222": 2.19, "O192": 2.395}, "iao_charge": 1.29, "iao_charge_in_the_clean_stack": 1.29}], "distances_across_the_defect_angstrom": {"Si164–Si157": 4.53}, "new_bonds_angstrom": {"Ga5–O71": 1.99, "In29–O75": 2.45, "In32–O222": 2.18, "In32–O224": 2.4, "Zn59–O89": 2.13, "Zn59–O131": 2.12, "Si157–O234": 1.65}, "broken_bonds_angstrom": {"Ga5–O234": 3.6, "In29–O224": 3.5, "In32–O234": 3.97, "In34–O82": 3.6, "Zn59–O86": 2.55, "Zn59–O109": 2.96}, "largest_move_of_a_host_atom_angstrom": {"within 5 Å": 1.81, "beyond": 0.98}, "localised_orbitals": [{"eV": 4.32, "spin": "both", "filling": 0.0, "share_on_the_near_atoms": 0.47, "largest_shares": {"Si164": 0.23, "O95": 0.06, "O210": 0.06, "O237": 0.06}}], "included_correction_for_periodic_images_eV": 0.49}], "passivated_in_HSE06": [{"charge": "0", "net_spin_moment_mu_B": 0, "atoms": [{"atom": "F246", "bonds_angstrom": {"Si164": 1.582}, "iao_charge": -0.54}, {"atom": "F247", "bonds_angstrom": {"Si157": 1.574}, "iao_charge": -0.54}, {"atom": "Si164", "bonds_angstrom": {"F246": 1.582, "O237": 1.596, "O210": 1.598, "O95": 1.6}, "bond_angles_degrees": [107.6, 108.1, 109.0, 110.0, 110.3, 111.7], "iao_charge": 1.92, "iao_charge_in_the_clean_stack": 1.85}, {"atom": "Si157", "bonds_angstrom": {"F247": 1.574, "O177": 1.613, "O186": 1.622, "O233": 1.635}, "bond_angles_degrees": [104.4, 105.3, 107.5, 108.0, 115.3, 116.7], "iao_charge": 1.8, "iao_charge_in_the_clean_stack": 1.75}], "distances_across_the_defect_angstrom": {"Si164–Si157": 4.36}, "new_bonds_angstrom": {"Si157–F247": 1.57, "Si164–F246": 1.58}, "largest_move_of_a_host_atom_angstrom": {"within 5 Å": 1.2, "beyond": 0.22}, "included_correction_for_periodic_images_eV": 0.0, "near_atoms_angstrom": {"O210": [-0.35, 1.15, -0.18], "Si164": [-0.43, 0.64, 1.34], "F247": [0.76, -0.84, -1.33], "O237": [-1.08, -0.81, 1.43], "O95": [1.02, 0.64, 2.0], "Si174": [-1.04, 2.15, -1.23], "Si157": [-0.05, -1.86, -2.21], "F246": [-1.36, 1.64, 2.14], "O177": [-0.77, -2.83, -1.13], "O79": [-1.07, 1.68, -2.77], "O243": [-2.6, 2.23, -0.77], "O186": [-1.2, -1.21, -3.15], "Si152": [1.67, 0.86, 3.47], "O195": [-4.09, 0.31, 0.37], "O76": [1.54, 0.45, -3.82], "O233": [1.06, -2.56, -3.19], "O213": [0.68, 1.77, 4.35], "O203": [0.65, 3.99, 2.87], "Zn56": [1.36, -1.18, -4.74], "Si167": [0.14, 3.28, 4.28], "O132": [-1.46, 3.32, 4.58]}}], "higher_forms_with_the_passivant": {"charge 0": {"r²SCAN": [{"eV_higher": 0.27, "net_spin_moment_mu_B": 0, "new_bonds_angstrom": {"Si157–F246": 1.57, "Si164–F247": 1.58}}]}}, "run_times": ["r²SCAN relaxation in our DFT code, 44 runs (244 to 246 atoms): 64 to 1,156 s each on 16 vCPUs (AMD EPYC, Intel Xeon).", "search of the defect's forms with the learned potential PET-MAD, 6 runs (244 to 246 atoms): 212 to 907 s each on 16 vCPUs (AMD EPYC, Intel Xeon).", "r²SCAN single point with a search for lower states in our DFT code, 7 runs (244 to 246 atoms): 119 to 392 s each on 16 vCPUs (AMD EPYC, Intel Xeon).", "r²SCAN rough single points on the proposed forms in our DFT code, 9 runs (244 to 246 atoms): 67 to 220 s each on 16 vCPUs (AMD EPYC, Intel Xeon).", "relaxations with a learned potential, and not DFT, 12 runs (244 to 246 atoms): 7 to 11 s each on one shared H100.", "HSE06 relaxation in our DFT code (245 atoms): 499 s on 16 vCPUs (AMD EPYC).", "HSE06 single point with a search for lower states in our DFT code, 7 runs (244 to 246 atoms): 34 to 54 s each on one H200.", "HSE06 relaxation in our DFT code, 8 runs (244 to 246 atoms): 16 to 37 s each on one H200.", "r²SCAN single point with a search for lower states in our DFT code (244 atoms): 12 s on one H100.", "HISS single point with a search for lower states in our DFT code, 5 runs (244 to 246 atoms): 52 to 73 s each on one H200.", "TASK single point with a search for lower states in our DFT code, 4 runs (244 to 245 atoms): 170 to 299 s each on 16 vCPUs (AMD EPYC)."]}